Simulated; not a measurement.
{"formula": "Sr2Mg5Zn5", "space_group": "Pmmm", "property": "orbital make-up of the electronic states", "method": {"name": "r²SCAN, with Löwdin's projections of the states", "program": "our DFT code", "known_error": "In our tests on 61 crystals, our DFT code and VASP agreed within 0.05 eV on a centre and 1 point on a share nine times in ten, but another choice of orbitals often changes a share by 10 to 60% of itself, and typically moves a centre by 0.1 eV, or by 0.3 for an early metal's d and 0.7 for a metal's p."}, "notes": ["Our DFT code projects the states on free atoms' orbitals, made orthogonal by Löwdin's method, and our own script averages over energy, so counts and shares are approximate.", "A shell's centre is the mean energy of the middle 80% of its filled states, over all its element's atoms, and its marks are the means around their 10% and 90% points. Its count includes its share of the bonds, so a formally empty shell has one too.", "In our tests against measurement (in arXiv:1505.05245 and arXiv:2007.11150), r²SCAN put the d states of Zn and Cd 1.6 to 3.2 eV too high.", "Energies are from the Fermi level, and states are counted down to −17 eV. A shell may have gaps between its marks, so its centre is a mean and needn't be a level. Weight in a distant band can pull a mark far out, and the centre too.", "Densities of states are of both spins, and are converged to about 5%, except beside narrow peaks and in dips. Those at the Fermi level are averaged over about 0.1 eV, so beside a steep edge they take in its tail.", "The empty d shell of Sr is projected on for the shares, and not for the counts.", "The d shell of Sr is wide enough to take in part of the neighbours' states, so its weight at the Fermi level can be too high."], "caution": "Some of these results are doubtful; see the notes after them.", "structure": {"cell": {"a": 4.542, "b": 5.74, "c": 10.205}, "sites": [["Sr", "1a", 0, 0, 0], ["Sr", "1g", 0, 0.5, 0.5], ["Mg", "1d", 0.5, 0, 0.5], ["Mg", "2q", 0, 0, 0.3178], ["Mg", "2r", 0, 0.5, 0.1656], ["Zn", "1f", 0.5, 0.5, 0], ["Zn", "4v", 0.5, 0.2534, 0.241]], "relaxed_in": "r²SCAN", "starting_structure": "a calculated one from the Alexandria database"}, "values": {"filled_shells": {"Zn 3d": {"electrons_per_atom": 10.0, "centre_eV": -7.27, "lower_mark_eV": -7.5, "upper_mark_eV": -7.0}}, "states_at_the_fermi_level_per_eV_per_atom": 0.44, "mean_states_per_eV_per_atom_in_ranges_from_the_fermi_level": {"−1.5 to 0 eV": 0.44, "−0.3 to 0 eV": 0.49, "0 to 0.3 eV": 0.37, "0 to 1.5 eV": 0.33}, "shares_at_the_fermi_level_percent": {"Sr 4d": 35, "the rest": 64}, "states_at_the_fermi_level_per_eV_per_atom_of_its_element": {"Sr 4d": 0.92, "Zn 3d": 0.005}}, "ground_state": {"method": "r²SCAN", "program": "our DFT code", "energy_above_hull_meV_per_atom": 38, "magnetic_order": "none"}, "notes_on_the_results": {"notes": ["Within 1.5 eV of the Fermi level the density of states, per eV and atom and averaged over about 0.1 eV, is highest (0.59) at −0.35 eV. It stays above half of that from −1.68 to +0.33 eV, which reaches beyond those 1.5 eV. Within 1.5 eV of the Fermi level it is lowest (0.28) at +0.80 eV.", "The rest of the states lies in shells that aren't named, such as most elements' outer s, or in no orbital, as between the atoms. At the Fermi level it is so large that the named shells are a poor description. Most metals' empty p shells aren't projected on, so their neighbours' counts and shares take in part of that weight."]}, "run_times": {"this_property": ["Our DFT code, r²SCAN single point with density of states, 2 runs (12 atoms, 192 k-points, 1,260-point k-mesh for the density of states): 29 to 31 s each on 16 vCPUs (AMD EPYC).", "Of these, the runs added for the analysis of the shells (methods run: r²SCAN) used 8.3 vCPU-minutes.", "Of these, the runs added for the analysis of the Fermi level (methods run: r²SCAN) used 7.7 vCPU-minutes.", "A calculation may also rest on runs that weren't added for it."]}}